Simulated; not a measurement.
{"formula": "Sr3TiTaO7", "space_group": "Imm2", "property": "a calculation that gave no result", "of": {"calculation": "small strains"}, "method": {"name": "small strains, for the crystal as relaxed in r²SCAN+U (U = 1.4 eV on Ti)", "program": "The DFT code for the ground state"}, "notes": ["The remaining notes are on the crystal's structure and ground state.", "r²SCAN+U can choose the wrong magnetic order, or give one to a crystal that really has none.", "A U can give moments to a compound with one d electron that really has none, as it does the metal SrVO₃, and VO₂, whose ions really pair.", "With a U, an order of the d orbitals can distort a crystal far more than it really does."], "caution": "The crystal's structure or ground state is in some doubt; see the notes after the results.", "structure": {"cell": {"a": 3.965, "b": 3.99, "c": 20.659}, "sites": [["Sr", "2a", 0, 0, 0], ["Sr", "2a", 0, 0, 0.1726], ["Sr", "2a", 0, 0, 0.3713], ["Ti", "2a", 0, 0, 0.5827], ["Ta", "2a", 0, 0, 0.7799], ["O", "2a", 0, 0, 0.4862], ["O", "2a", 0, 0, 0.686], ["O", "2a", 0, 0, 0.8777], ["O", "2b", 0, 0.5, 0.0886], ["O", "2b", 0, 0.5, 0.2819], ["O", "2b", 0, 0.5, 0.5861], ["O", "2b", 0, 0.5, 0.7821]], "relaxed_in": "r²SCAN+U (U = 1.4 eV on Ti)", "starting_structure": "a calculated one, made by putting other elements into a structure from the Materials Project or the Crystallography Open Database and relaxing it with the learned potential PET-OMat"}, "ground_state": {"method": "r²SCAN+U", "program": "dft", "energy_above_hull_meV_per_atom": 18, "magnetic_order": "ferromagnetic", "kind_of_order_is_decided_in_this_method": false}, "notes_on_the_results": {"notes": ["A strained cell's electrons did not reach self-consistency.", "The remaining notes are on the crystal's structure and ground state.", "The crystal's structure is within 0.1 Å of space group I4mm.", "The crystal's relaxation began in space group I4mm with 12 atoms in the primitive cell, and didn't keep that symmetry.", "The magnetic order is undecided, since the lowest states are too close to rank with confidence.", "The ground state's Fermi level lies about 1.2 eV above a gap of about 2.3 eV, with 1 electron between them for every 12 atoms.", "The crystal comes out as a metal with its U, which suits insulators: a U favours moments, and an order of charges or orbitals that would open a gap can be missed."]}, "run_times": {"this_calculation": ["r²SCAN+U relaxation in a fixed cell for the elastic constants, 5 runs (12 atoms, 15×15×15 k-mesh, spin-polarised): from 37 min (8 steps) to 58 min (10 steps) on 16 vCPUs (AMD EPYC), summing to 3.9 h.", "r²SCAN+U relaxation in a fixed cell for the elastic constants, with its SCF unconverged, 4 runs (12 atoms, 15×15×15 k-mesh, spin-polarised): 22 min to 2.0 h each on 16 vCPUs, summing to 3.6 h.", "Together these used 120 vCPU-hours."]}}